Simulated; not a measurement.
{"material": "amorphous Ge₃₁Si₁₃In₁₂Se₄₄", "nominal_atomic_percent": {"Ge": 31.0, "In": 12.0, "Se": 44.0, "Si": 13.0}, "how_its_cells_were_made": "A learned potential (a NEP) cooled 6 melts of about 100 atoms (starting temperature 1200 K) at 0.7 K/ps, under 0.3 GPa, and another, PET-MAD, annealed them. VASP, in r²SCAN+rVV10 without spin, then relaxed each glass's atoms and volume at 0 K. The melts were cooled under a load, which was chosen to bring six trial glasses near their measured densities. So fast a quench leaves more disorder than a real glass has, and the composition may really crystallise or unmix.", "cell": "Number 5 of 6. One cell's values scatter about the glass's.", "atoms_in_the_cell": {"Ge": 31, "In": 12, "Se": 44, "Si": 13}, "structure": {"method": "A learned potential's quench, last relaxed in r²SCAN+rVV10 by our DFT code.", "cubic_cell_side_angstrom": 13.74, "positions_angstrom": {"Ge": [[1.63, 0.08, 13.5], [10.11, 7.43, 11.53], [9.87, 0.75, 10.48], [3.02, 5.34, 12.75], [6.45, 1.14, 8.53], [12.01, 13.56, 11.69], [7.71, 4.06, 4.75], [6.21, 2.95, 11.76], [4.58, 11.82, 9.88], [6.97, 12.86, 6.96], [12.9, 0.19, 2.09], [2.14, 12.27, 9.7], [9.23, 9.8, 1.63], [12.7, 13.65, 4.64], [7.28, 6.58, 7.45], [2.74, 4.96, 10.22], [0.61, 12.52, 11.66], [5.04, 6.38, 13.69], [4.14, 0.33, 13.42], [4.74, 3.1, 2.53], [12.71, 6.67, 1.89], [6.13, 8.48, 12.82], [13.69, 3.79, 10.93], [7.58, 7.02, 11.48], [6.01, 4.75, 6.37], [5.16, 4.37, 9.94], [0.01, 1.85, 0.45], [7.0, 5.09, 12.88], [0.65, 6.29, 11.38], [0.98, 5.66, 0.47], [9.82, 7.06, 7.22]], "In": [[8.18, 10.44, 6.42], [12.81, 4.11, 8.42], [7.75, 11.82, 12.4], [0.76, 8.92, 4.4], [9.59, 3.92, 6.59], [4.71, 10.58, 2.59], [1.81, 4.78, 7.25], [1.8, 0.8, 8.36], [4.1, 8.24, 6.81], [2.3, 0.39, 3.49], [2.69, 8.75, 12.49], [7.91, 1.58, 3.92]], "Se": [[1.0, 6.33, 3.93], [1.15, 12.47, 1.74], [12.86, 1.16, 8.26], [6.54, 8.32, 5.9], [3.47, 3.15, 0.23], [8.02, 12.07, 1.51], [2.01, 2.52, 10.6], [9.38, 9.2, 4.21], [12.53, 8.85, 6.16], [11.62, 12.58, 0.41], [10.39, 6.95, 0.3], [10.89, 12.16, 5.14], [10.26, 5.16, 8.84], [8.59, 0.62, 12.71], [6.95, 8.79, 1.35], [9.67, 1.24, 6.69], [10.55, 3.61, 12.32], [2.97, 9.89, 5.22], [1.53, 10.27, 8.55], [7.92, 2.63, 9.75], [6.97, 2.48, 1.43], [8.0, 5.77, 3.13], [2.36, 8.97, 1.57], [8.64, 12.42, 9.67], [5.22, 0.31, 10.43], [3.21, 2.34, 6.75], [0.06, 10.16, 12.11], [8.88, 9.06, 8.72], [4.25, 8.0, 9.43], [11.89, 4.32, 2.25], [6.31, 13.48, 4.75], [1.61, 2.93, 3.59], [3.88, 11.43, 13.39], [3.86, 5.76, 5.75], [12.78, 9.98, 2.69], [1.1, 12.94, 5.47], [4.95, 11.62, 7.53], [10.17, 1.36, 2.49], [12.03, 11.16, 8.97], [10.0, 10.03, 12.11], [13.06, 7.49, 9.46], [12.19, 3.8, 5.73], [4.56, 6.14, 2.34], [4.53, 0.44, 2.19]], "Si": [[8.09, 4.49, 1.2], [11.52, 10.03, 4.54], [12.42, 2.25, 12.28], [5.14, 3.06, 7.85], [1.41, 3.48, 1.38], [10.34, 4.65, 0.64], [11.88, 1.57, 6.22], [6.11, 6.6, 9.57], [5.46, 10.67, 11.94], [13.53, 9.65, 9.86], [10.05, 10.65, 9.91], [2.35, 6.77, 2.08], [9.6, 13.6, 0.92]]}}, "density": {"method": "The volume that VASP's r²SCAN+rVV10 gave after the learned potential's quench.", "known_error": "It was about 4% under the measured density in 32 chalcogenide glasses and films.", "g_per_cm3": 4.78}, "thermal_conductivity": {"method": "Calculated by the harmonic theory of Allen and Feldman, in r²SCAN+rVV10 without spin, by our plane-wave PAW DFT code. That relaxed the cell's atoms again at its volume, to 0.003 eV/Å, and found its force constants by perturbation theory, at 300 eV and Γ. They were interpolated to 4×4×4 wavevectors, with the long-ranged forces of the Born charges. A mode's diffusivity sums its couplings to the others by the heat flux, and we gave that sum's delta function a Gaussian's standard deviation of 0.44 meV, which is four spacings of the lower half of the modes. The modes have Bose–Einstein statistics, and the structure is frozen at every temperature. Anharmonicity, the long free paths of sound waves, any electrons' heat and a film's interfaces are left out.", "known_error": "It usually reads low, and it failed its check on changes. For about 35 chalcogenide glasses and films at room temperature, it gave a median of about 0.75 of the measured value, and 0.6 to 1.15 for eight in ten. Most bulk selenides read about 0.7, as did Ge₂Sb₂Te₅, the best-measured film, while one laboratory's films and two Te-rich glasses mostly read high. It followed the changes among bulk Ge–Ga–Se glasses, but among like tellurides it did worse than assuming none. Other temperatures are unchecked, and many such glasses soften or crystallise below 600 K.", "at_300_k_w_per_m_k": 0.217, "along_x_y_and_z_at_300_k_w_per_m_k": [0.244, 0.22, 0.187], "by_temperature_w_per_m_k": {"100 K": 0.19, "150 K": 0.206, "200 K": 0.212, "250 K": 0.215, "300 K": 0.217, "400 K": 0.219, "500 K": 0.22, "600 K": 0.22}}, "dielectric_response": {"method": "Perturbation theory in r²SCAN+rVV10 by our DFT code, on one shifted k-point, with the ions' part from the harmonic modes at Γ. One soft mode can dominate that part in a cell.", "known_error": "These weren't checked against measurements, and defect levels in a quenched cell's gap can inflate them. In 99 chalcogenide cells the electronic constant was a median 6% above that of a method in VASP, and the static one 9%. In this cell, the program warned that the k-points may be too few for this response.", "electronic_dielectric_constant": 12.5, "static_dielectric_constant": 21.9, "mean_born_charges_e": {"Ge": 1.22, "In": 2.7, "Se": -2.13, "Si": 1.83}}, "run_times": ["r²SCAN+rVV10 relaxation, perturbation theory with a field and Allen–Feldman sums in our DFT code (100 atoms): 995 s on 16 vCPUs (AMD EPYC)."]}